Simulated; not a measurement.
{"fragment": "Mo(NH3)(PF3)5", "formula": "MoP5H3NF15", "face": "β-Mo₂N(001)", "about": "Part of a network of reactions for the thermal atomic layer deposition of Mo2N on itself. The slab was cut from the crystal at rev-vdW-DF2's lattice (a = 4.244, c = 7.987 Å), and is 10.3 Å thick, with its lowest 67% of atoms held and Mo and N outermost. In rev-vdW-DF2 it had the lowest surface energy of 12 endings with the film's own formula, of 8 low-index faces that aren't polar, each in its smallest cell. In rev-vdW-DF2's tests of this slab with Cl, CO and an adatom, a finer k-mesh than the energies' moved an energy of adsorption by up to 0.03 eV (1.3%), a wider cell (where the site was the same) by 0.01 eV (0.4%), and more held layers by 0.01 eV (0.6%), where the percentages are of those energies' mean size. In rev-vdW-DF2 3.5% of the bulk crystal's phonon modes are imaginary, down to 125i cm⁻¹, so it may distort, though this slab didn't. By that functional's static energies this ending would take up more N wherever the film is stable, so a lone fragment here binds to a face that would probably be partly covered. Vibrations are taken on a rigid slab, so by the reduced mass the stretch of a bond to one of its N, other than H's, can be a quarter or more too low. The film is taken to be this form of the crystal, though it may grow in another, or be amorphous.", "method": "Plane-wave PAW DFT. rev-vdW-DF2 made the structures and vibrations, from starts that learned potentials proposed, and r²SCAN+rVV10, optB88-vdW and RPBE are single points on those structures. optB88-vdW is close kin to rev-vdW-DF2, so their agreement shows little, and RPBE has no dispersion, so it binds large fragments too weakly. A star marks what is adsorbed. Each fragment is alone in its cell on a clean face, where a film that grows is crowded and rough. Energies are electronic, with no zero-point energy unless they say so. The slab is Mo108N54, with its lowest 108 atoms held, in a cell of 1.62 nm² by 32.5 Å, with a dipole correction. Its k-mesh is 2×2 shifted for structures and 2×2 shifted for energies, which are extrapolated from a Gaussian smearing of 0.2 eV. Each energy had a search for lower electronic states. rev-vdW-DF2's also tested for a magnet, and the other methods have spin only where it found one. Free molecules and solids were relaxed in rev-vdW-DF2 too, in cells and meshes of their own, and each method has one cutoff for them and the slab. Atoms count as bonded within 1.22 times the sum of their covalent radii plus 0.1 Å, and hollows of different stacking aren't told apart. Wavenumbers are with the slab held still, so by the reduced mass the stretch of a bond to one of its atoms is too low, by up to about half where that atom is much the lighter.", "search": "The learned potential PET-MAD relaxed 112 starts, which were made by docking it at random sites. It then tried 96 changes to the lowest. Another learned potential relaxed 144 more starts. DFT relaxed 5 of the proposed structures.", "known_errors": ["Against 9 binding energies of H, O and small molecules on Ru, Rh and Ir, derived from measurements, the mean absolute error was 0.33 eV (29% of the mean size) in rev-vdW-DF2, 0.49 (43%) in r²SCAN+rVV10, 0.33 (29%) in optB88-vdW and 0.29 (25%) in RPBE. In rev-vdW-DF2, all of them were too strong. RPBE's error is mostly that of NH₃ and two alkanes, which it binds too weakly or not at all. In rev-vdW-DF2, 7 differences between them of over 0.2 eV (0.61 on average) were 25% off, and 100% had the right sign. So rev-vdW-DF2 missed our pass mark (0.2 eV and 25%, with differences under 50% off and 85% right in sign). Trends between faces are barely tested. No measured case had a halogen, a precursor or a large ligand, or was on Mo or a compound.", "In all 26 whole reactions that were checked against tabulated enthalpies (of metal halides, carbonyls and RuO₄), all four methods put the way from the gaseous precursor to the film too far uphill, by a mean 1.6 to 1.9 eV a molecule (47% to 57% of the mean size). Their spread doesn't show this error, and how it's shared among the steps is unknown.", "A random 75 early fragments were searched again, about three times as hard and from another seed. In rev-vdW-DF2 that found a state over 0.1 eV lower (3% of a mean formation energy) in 6 of them, by at most 0.8 eV. The larger ones among them had had about 50 to 65 starts on PET-MAD, where later ones have 112."], "first_starts_that_became_something_else_on_PET-MAD": {"Mo(NH3)(PF2)(PF3)4* + F*": 9, "Mo(NH3)(PF2)2(PF3)3* + 2 F*": 7, "Mo(NH3)(PF2)3(PF3)2* + 3 F*": 6, "Mo(NH3)(PF2)F(PF3)3* + PF2* + F*": 4, "others": 58}, "formation_energy_eV": {"reaction": "Mo(solid) + 15 HF(g) + 5 PH3(g) + NH3(g) → Mo(NH3)(PF3)5* + 15 H2(g)", "rev-vdW-DF2": -10.8, "r²SCAN+rVV10": -12.23, "optB88-vdW": -11.85, "RPBE": -6.41, "range": "5.82 eV, 56% of their mean size (1.43 eV without RPBE)", "signs": "agree"}, "in_rev-vdW-DF2": {"bonded": "F to 1 Mo (×2)", "bonds_to_the_slab_Å": {"F8–Mo(s)": [2.48], "F12–Mo(s)": [2.44]}, "own_bonds_Å": {"Mo1–P3": 2.29, "F2–P3": 1.59, "P3–F4": 1.59, "P3–F5": 1.59, "Mo1–P7": 2.33, "F6–P7": 1.59, "P7–F8": 1.63, "P7–F9": 1.58, "Mo1–P11": 2.32, "F10–P11": 1.58, "P11–F12": 1.65, "P11–F13": 1.6, "Mo1–P15": 2.36, "F14–P15": 1.58, "P15–F16": 1.57, "P15–F17": 1.59, "Mo1–P19": 2.37, "F18–P19": 1.59, "P19–F20": 1.58, "P19–F21": 1.57, "Mo1–N22": 2.33}, "bader_charge_e": -0.27, "bader_charges_e": {"Mo1": 0.73, "F2": -0.8, "P3": 2.18, "F4": -0.8, "F5": -0.79, "F6": -0.82, "P7": 2.15, "F8": -0.82, "F9": -0.79, "F10": -0.79, "P11": 2.12, "F12": -0.83, "F13": -0.81, "F14": -0.79, "P15": 2.24, "F16": -0.79, "F17": -0.8, "F18": -0.79, "P19": 2.25, "F20": -0.79, "F21": -0.79, "N22": -1.06}, "work_function_eV": {"clean": 4.16, "with_it": 4.42}, "d_band_centre_of_the_bonded_atoms_when_clean_eV": -0.36, "largest_move_of_a_slab_atom_Å": 0.04, "wavenumbers_cm-1": "13 15 17 23 25 25 30 34 38 54 61 64 72 80 86 91 98 111 127 135 152 169 190 191 195 198 202 204 207 213 215 220 223 303 312 314 328 338 346 355 356 358 363 369 394 395 408 461 467 477 484 503 616 636 651 677 759 769 782 787 795 797 808 813 822 827 842 854 889 1247 1585 1592 3162 3324 3388", "poses_and_their_eV_above_it_on_the_structures_mesh": [["F to 1 Mo (×2)", 0.0], ["F to 1 Mo", 0.26]], "structure_Å": "Mo1 0.00 0.00 4.57; F2 -0.50 2.27 7.03; P3 0.59 1.61 6.09; F4 1.24 2.98 5.59; F5 1.67 1.31 7.22; F6 2.81 -0.96 2.84; P7 2.05 0.28 3.50; F8 2.23 1.29 2.23; F9 3.29 0.84 4.29; F10 -1.99 2.72 4.09; P11 -1.04 1.69 3.36; F12 -2.13 1.33 2.18; F13 -0.22 2.77 2.52; F14 -3.23 0.61 5.65; P15 -2.03 -0.41 5.72; F16 -2.03 -0.63 7.28; F17 -2.84 -1.72 5.32; F18 0.94 -3.17 5.40; P19 1.05 -1.66 5.89; F20 2.61 -1.62 6.11; F21 0.63 -1.89 7.39; N22 -0.63 -1.71 3.12; H23 -1.17 -1.38 2.30; H24 -1.21 -2.43 3.56; H25 0.17 -2.21 2.70; Mo(s) 2.18 1.13 -0.25; Mo(s) -2.11 1.13 -0.25"}, "doubts": ["Some of these results are doubtful; see the notes after them."], "notes_on_the_results": {"doubts": ["In DFT 1 of its 5 starts didn't stay whole, and the lowest of those became Mo(NH3)P(PF3)4* + 3 F*, so this minimum may be a high and short-lived one, whose energy is no guide to how strongly the face binds it."]}, "run_times": ["a search for a fragment's poses with the learned potential PET-MAD (187 atoms): 3,030 s on 16 vCPUs (Intel Xeon).", "relaxations with a learned potential, and not DFT (187 atoms): 63 s on one shared H100.", "rev-vdW-DF2 relaxation of a slab, 6 runs (162 to 187 atoms): 446 to 3,018 s each on 16 vCPUs (AMD EPYC, Intel Xeon).", "rev-vdW-DF2 single point on a slab, with a search for lower electronic states, 3 runs (162 to 187 atoms): 309 to 2,499 s each on 16 vCPUs (AMD EPYC, Intel Xeon).", "r²SCAN+rVV10 single point on a slab, with a search for lower electronic states, 2 runs (162 to 187 atoms): 797 to 1,123 s each on 16 vCPUs (Intel Xeon).", "optB88-vdW single point on a slab, with a search for lower electronic states, 2 runs (162 to 187 atoms): 107 to 166 s each on 16 vCPUs (AMD EPYC, Intel Xeon).", "RPBE single point on a slab, with a search for lower electronic states, 2 runs (162 to 187 atoms): 85 to 103 s each on 16 vCPUs (AMD EPYC, Intel Xeon).", "rev-vdW-DF2 force constants of an adsorbate by finite differences in the DFT code, 5 runs (187 atoms): 1,500 to 6,342 s each on 16 vCPUs (AMD EPYC, Intel Xeon)."]}